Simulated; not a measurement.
{"formula": "Ba2ZnSi2O7", "space_group": "C2/c", "property": "point defect", "of": {"defect": "Li on Zn's site"}, "method": {"name": "DD-RSH-CAM supercell at one k-point, with the atoms held where r²SCAN left them after a search in PBEsol, and corrected for its size", "program": "VASP 6.6.1, with our DFT code for the band gap and the permittivities, and pydefect 0.10.1 for the correction", "known_error": "Four deep acceptors' levels were 0.4 to 1.2 eV deeper than measured."}, "notes": ["Charges from +1 to −1 were calculated, in a supercell of 72 atoms whose images lie 9.6 Å apart. There, at one mean-value k-point, away from Γ, VASP relaxed nine defect structures with PBEsol, and then, with r²SCAN, the best at each charge that the defect held. A relaxation stops, often at its first step in the second functional, once it is predicted to gain under 4 meV more in the first or 8 meV in the second, and that gain is counted. One that runs out of steps may have up to 50 meV left. The size correction (after Kumagai and Oba) uses a static permittivity of 7.6 to 9.8 by axis.", "Only the nearest neighbours are listed, so longer bonds may be left out.", "In our tests on nine oxides of Zn, Cd or main-group metals, DD-RSH-CAM's gap was always wider than the measured one, by 0.7 eV on average. So this gap may be too wide, and levels may lie nearer one edge or both than is given.", "The remaining notes are on the crystal's structure and ground state.", "The gap in r²SCAN is typically 20 to 30% too narrow, by our tests."], "caution": "Some of these results are doubtful; see the notes after them.", "values": {"host_band_gap_eV": 8.08, "stable_charges": [0, -1], "further_charges_may_be_stable": true, "transition_levels": [{"charges": "0/-1", "above_valence_band_eV": 2.52, "below_conduction_band_eV": 5.56}]}, "structure": {"cell": {"a": 8.44, "b": 10.74, "c": 8.448, "beta": 111.07}, "sites": [["Ba", "8f", 0.2263, 0.0424, 0.4738], ["Zn", "4e", 0, 0.7416, 0.25], ["Si", "8f", 0.1141, 0.2816, 0.1371], ["O", "4e", 0, 0.3333, 0.25], ["O", "8f", 0.0286, 0.3525, 0.9555], ["O", "8f", 0.1093, 0.1323, 0.1322], ["O", "8f", 0.199, 0.1573, 0.7649]], "relaxed_in": "r²SCAN", "starting_structure": "a measured one from the Crystallography Open Database"}, "ground_state": {"method": "r²SCAN", "program": "our DFT code", "energy_above_hull_meV_per_atom": 0, "magnetic_order": "none"}, "notes_on_the_results": {"notes": ["VASP then ran DD-RSH-CAM on three of the defect's structures and on the perfect cell, with the atoms held. Those are the states that were stable in r²SCAN or might become so, and the hybrid hasn't tested any other charge. The valence-band top is the perfect cell's highest level, moved by r²SCAN's step from its k-point to the true top, and the gap of 8.1 eV is DD-RSH-CAM's by our DFT code. DD-RSH-CAM's share of exact exchange falls from 100% at short range to 33% at long range, which is the inverse of the crystal's electronic permittivity, and is half way between at 0.3 Å.", "As the Fermi level rises through the gap, the defect's charge goes from 0 to −1. (0/−1) lies 2.52 eV above the valence-band top and 5.56 eV below the conduction-band bottom. No positive state was found to be stable in the gap (but no starting structure put a second hole into the first one's distortion).", "Counting from the valence-band top, the study from r²SCAN's energies, in HSE06's gap of 5.9 eV, has (0/−1) at 1.53 eV. That puts (0/−1) 4.39 eV below HSE06's conduction-band bottom. That study's energy at a charge of 0 isn't plain r²SCAN's, whose self-interaction tends to spread a carrier. The trapped hole's energy is taken from its orbital, as calculated in the same structure without that carrier.", "At a charge of −1, it has 4 O at 1.96 to 2.00 Å, where Zn had 4 O at 1.96 Å. At a charge of 0, with one unpaired electron and 77% of the atoms' spin on one O, it has 4 O at 1.89 to 1.97 Å, where Zn had 4 O at 1.96 Å.", "At a charge of 0, DD-RSH-CAM leaves a force of 1.6 eV/Å, net of any in the perfect cell, on an atom, so that state might gain up to some tenths of an eV by relaxing. With self-interaction taken out, the study in r²SCAN traps a hole 1.53 eV from the valence-band top, at a charge of 0. Methods can differ by half an eV or more on such a carrier, even on one structure."]}, "run_times": {"this_property": ["Our DFT code, r²SCAN DFPT permittivity and Born charges with their ground state (24 atoms, 30 k-points, further k-points of its own for the field's response): 23 s on 16 vCPUs (AMD EPYC).", "Our DFT code, RPA@r²SCAN dielectric matrix at one q-point with its ground state (24 atoms, 2 k-points, 1,491 empty bands, 150 eV screening cutoff): 40 s on 16 vCPUs (AMD EPYC).", "Our DFT code, DD-RSH-CAM single point (24 atoms, 18 k-points): 65 s on 16 vCPUs (AMD EPYC).", "Our DFT code, DD-RSH-CAM's screened stand-in single point with band energies (24 atoms, 18 k-points, bands at 1 k-point): 87 s on 16 vCPUs (AMD EPYC).", "Our DFT code, r²SCAN single point (24 atoms, 30 k-points): 13 s on 4 vCPUs (AMD EPYC).", "Our DFT code, HSE06 single point with band energies (24 atoms, 18 k-points, bands at 1 k-point): 77 s on 16 vCPUs (AMD EPYC).", "Our DFT code, r²SCAN single point with band energies (24 atoms, 63 k-points, bands at 4 k-points): 9 s on 16 vCPUs (AMD EPYC).", "Our DFT code, r²SCAN DFPT Γ-point phonons, permittivity and Born charges with their ground state (24 atoms, 30 k-points, further k-points of its own for the field's response): 55 s on 16 vCPUs (Intel Xeon).", "pydefect, finite-size charge corrections, 20 runs: 2 to 4 s each on 4 vCPUs (AMD EPYC), summing to 59 s.", "Its runs, timed or not, include those on the perfect crystal, and the semilocal search for the defect's structures."]}}